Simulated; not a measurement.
{"fragment": "MoCp(CO)2(NO)", "formula": "MoC7H5NO3", "abbreviations": {"Cp": "cyclopentadienyl, C5H5"}, "face": "Mo(110)", "about": "Part of a network of reactions for the thermal atomic layer deposition of Mo on itself. The slab was cut from the crystal at rev-vdW-DF2's lattice (a = 3.149 Å), and is 6.7 Å thick, with its lowest 50% of atoms held. In rev-vdW-DF2's tests of this slab with Cl, CO and an adatom, a finer k-mesh than the energies' moved an energy of adsorption by up to 0.03 eV (1.5%), a wider cell (where the site was the same) by 0.02 eV (0.8%), and more held layers by 0.02 eV (0.9%), where the percentages are of those energies' mean size. ", "method": "Plane-wave PAW DFT. rev-vdW-DF2 made the structures and vibrations, from starts that learned potentials proposed, and r²SCAN+rVV10, optB88-vdW and RPBE are single points on those structures. optB88-vdW is close kin to rev-vdW-DF2, so their agreement shows little, and RPBE has no dispersion, so it binds large fragments too weakly. A star marks what is adsorbed. Each fragment is alone in its cell on a clean face, where a film that grows is crowded and rough. Energies are electronic, with no zero-point energy unless they say so. The slab is Mo100, with its lowest 50 atoms held, in a cell of 1.75 nm² by 25 Å, with a dipole correction. Its k-mesh is 2×2 shifted for structures and 3×3 for energies, which are extrapolated from a Gaussian smearing of 0.2 eV. Each energy had a search for lower electronic states. rev-vdW-DF2's also tested for a magnet, and the other methods have spin only where it found one. Free molecules and solids were relaxed in rev-vdW-DF2 too, in cells and meshes of their own, and each method has one cutoff for them and the slab. Atoms count as bonded within 1.22 times the sum of their covalent radii plus 0.1 Å, and hollows of different stacking aren't told apart. Wavenumbers are with the slab held still, so by the reduced mass the stretch of a bond to one of its atoms is too low, by up to about half where that atom is much the lighter.", "search": "The learned potential PET-MAD relaxed 112 starts, which were made by bringing the free molecule down onto the face, and as that could put its centre on the slab, 72 more that were docked. It then tried 96 changes to the lowest. Another learned potential relaxed 144 more starts. DFT relaxed 4 of the proposed structures.", "known_errors": ["Against 9 binding energies of H, O and small molecules on Ru, Rh and Ir, derived from measurements, the mean absolute error was 0.33 eV (29% of the mean size) in rev-vdW-DF2, 0.49 (43%) in r²SCAN+rVV10, 0.33 (29%) in optB88-vdW and 0.29 (25%) in RPBE. In rev-vdW-DF2, all of them were too strong. RPBE's error is mostly that of NH₃ and two alkanes, which it binds too weakly or not at all. In rev-vdW-DF2, 7 differences between them of over 0.2 eV (0.61 on average) were 25% off, and 100% had the right sign. So rev-vdW-DF2 missed our pass mark (0.2 eV and 25%, with differences under 50% off and 85% right in sign). Trends between faces are barely tested. No measured case had a halogen, a precursor or a large ligand, or was on Mo or a compound.", "In all 26 whole reactions that were checked against tabulated enthalpies (of metal halides, carbonyls and RuO₄), all four methods put the way from the gaseous precursor to the film too far uphill, by a mean 1.6 to 1.9 eV a molecule (47% to 57% of the mean size). Their spread doesn't show this error, and how it's shared among the steps is unknown.", "A random 75 early fragments were searched again, about three times as hard and from another seed. In rev-vdW-DF2 that found a state over 0.1 eV lower (3% of a mean formation energy) in 6 of them, by at most 0.8 eV. The larger ones among them had had about 50 to 65 starts on PET-MAD, where later ones have 112."], "first_starts_that_became_something_else_on_PET-MAD": {"MoCpN(CO)2* + O*": 25, "MoCp(CO)(NO)* + CO*": 5, "MoCpN(CO)* + CO* + O*": 4, "MoH(cyclo[CCHCHCHCH])(CO)2(NO)*": 3, "others": 2}, "adsorption_energy_eV": {"reaction": "MoCp(CO)2(NO)(g) → MoCp(CO)2(NO)*", "rev-vdW-DF2": -6.14, "r²SCAN+rVV10": -6.77, "optB88-vdW": -5.96, "RPBE": -3.51, "range": "3.26 eV, 58% of their mean size (0.81 eV without RPBE)", "signs": "agree"}, "formation_energy_eV": {"reaction": "Mo(solid) + 7 CH4(g) + 3 H2O(g) + NH3(g) → MoCp(CO)2(NO)* + 16 H2(g)", "rev-vdW-DF2": 5.64, "r²SCAN+rVV10": 6.67, "optB88-vdW": 5.46, "RPBE": 8.99, "range": "3.53 eV, 53% of their mean size (1.21 eV without RPBE)", "signs": "agree"}, "desorption": {"about": "Whole, by detailed balance with an ideal gas, assuming that every collision sticks with no barrier, on 15 sites a nm². It may react sooner. The adsorbate's atoms vibrate harmonically on a rigid slab, with imaginary modes and those under 50 cm⁻¹ raised to that, which understates the entropy of what is loosely bound.", "°C": [200, 300, 400], "rev-vdW-DF2_zero_point_change_on_adsorbing_eV": -0.07, "free_energy_of_adsorption_at_10_Pa_eV": {"rev-vdW-DF2": [-4.55, -4.21, -3.87], "r²SCAN+rVV10": [-5.18, -4.84, -4.5], "optB88-vdW": [-4.37, -4.02, -3.68], "RPBE": [-1.92, -1.57, -1.23]}, "log10_rate_constant_per_s": {"rev-vdW-DF2": [-44.8, -33.3, -25.3], "r²SCAN+rVV10": [-51.5, -38.9, -30.0], "optB88-vdW": [-42.8, -31.7, -23.9], "RPBE": [-16.7, -10.2, -5.6], "range": [34.8, 28.7, 24.4], "range_without_RPBE": [8.7, 7.2, 6.1]}}, "in_rev-vdW-DF2": {"bonded": "Mo to 3 Mo; C to 3 Mo (×2); O to 2 Mo (×2); O to 1 Mo; N to 3 Mo", "bonds_to_the_slab_Å": {"Mo1–Mo(s)": [2.8, 2.93, 2.95], "C12–Mo(s)": [2.21, 2.25, 2.32], "O13–Mo(s)": [2.12, 2.31], "C14–Mo(s)": [2.2, 2.38, 2.42], "O15–Mo(s)": [2.12], "N16–Mo(s)": [2.09, 2.19, 2.27], "O17–Mo(s)": [2.09, 2.26]}, "own_bonds_Å": {"Mo1–C2": 2.35, "Mo1–C4": 2.34, "C2–C4": 1.43, "Mo1–C6": 2.34, "C4–C6": 1.43, "Mo1–C8": 2.35, "C6–C8": 1.43, "Mo1–C10": 2.35, "C2–C10": 1.43, "C8–C10": 1.43, "Mo1–C12": 2.01, "C12–O13": 1.36, "Mo1–C14": 2.01, "C14–O15": 1.29, "Mo1–N16": 2.0, "N16–O17": 1.48}, "bader_charge_e": -2.84, "bader_charges_e": {"Mo1": 1.39, "C2": -0.13, "C4": -0.12, "C6": -0.12, "C8": -0.12, "C10": -0.12, "C12": -0.28, "O13": -1.08, "C14": -0.06, "O15": -1.09, "N16": -0.83, "O17": -0.71}, "work_function_eV": {"clean": 4.84, "with_it": 4.31}, "d_band_centre_of_the_bonded_atoms_when_clean_eV": -0.2, "largest_move_of_a_slab_atom_Å": 0.19, "wavenumbers_cm-1": "46 62 67 126 136 147 161 220 250 298 302 317 332 339 353 355 368 396 428 461 472 532 546 593 598 612 697 805 814 823 825 833 901 904 998 1000 1047 1050 1062 1109 1247 1276 1346 1349 1414 1415 3135 3138 3149 3150 3159", "poses_and_their_eV_above_it_on_the_structures_mesh": [["Mo to 3 Mo; C to 3 Mo (×2); O to 2 Mo (×2); O to 1 Mo; N to 3 Mo", 0.0], ["Mo to 3 Mo; C to 3 Mo (×2); O to 2 Mo (×2); N to 3 Mo; O to 1 Mo", 0.1]], "structure_Å": "Mo1 0.00 0.00 2.43; C2 1.20 -0.61 4.35; H3 2.16 -1.12 4.24; C4 1.00 0.80 4.38; H5 1.79 1.55 4.32; C6 -0.40 1.05 4.48; H7 -0.88 2.02 4.50; C8 -1.07 -0.21 4.51; H9 -2.14 -0.35 4.56; C10 -0.08 -1.23 4.42; H11 -0.27 -2.30 4.37; C12 1.63 0.70 1.49; O13 2.96 0.73 1.76; C14 -1.53 1.10 1.73; O15 -2.52 1.78 2.18; N16 -0.19 -1.69 1.37; O17 0.30 -3.05 1.68; Mo(s) -1.77 -0.74 0.18; Mo(s) 1.05 -0.78 -0.05; Mo(s) 0.11 1.87 0.18; Mo(s) 2.81 1.90 0.00; Mo(s) 3.76 -0.68 0.12; Mo(s) -2.75 1.92 0.08; Mo(s) -0.90 -3.36 0.00; Mo(s) 1.88 -3.37 0.11"}, "doubts": ["Some of these results are doubtful; see the notes after them."], "notes_on_the_results": {"doubts": ["In DFT 2 of its 4 starts didn't stay whole, and the lowest of those became MoCpN(CO)2* + O*, so this minimum may be a high and short-lived one, whose energy is no guide to how strongly the face binds it."]}, "run_times": ["a search for a fragment's poses with the learned potential PET-MAD (117 atoms): 1,291 s on 16 vCPUs (AMD EPYC).", "relaxations with a learned potential, and not DFT (117 atoms): 40 s on one shared H100.", "rev-vdW-DF2 relaxation of a slab, 5 runs (100 to 117 atoms): 112 to 1,711 s each on 16 vCPUs (AMD EPYC).", "rev-vdW-DF2 single point on a slab, with a search for lower electronic states, 3 runs (100 to 117 atoms): 64 to 748 s each on 16 vCPUs (AMD EPYC).", "r²SCAN+rVV10 single point on a slab, with a search for lower electronic states, 2 runs (100 to 117 atoms): 253 to 343 s each on 16 vCPUs (AMD EPYC).", "optB88-vdW single point on a slab, with a search for lower electronic states, 2 runs (100 to 117 atoms): 78 to 189 s each on 16 vCPUs (AMD EPYC).", "RPBE single point on a slab, with a search for lower electronic states, 2 runs (100 to 117 atoms): 63 to 77 s each on 16 vCPUs (AMD EPYC).", "rev-vdW-DF2 force constants of an adsorbate by finite differences in the DFT code, 3 runs (117 atoms): 1,452 to 1,873 s each on 16 vCPUs (AMD EPYC)."]}